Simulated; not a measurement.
{"formula": "VPd9Ga2", "space_group": "P4/mmm", "property": "electric field gradients and quadrupole couplings", "method": {"name": "r²SCAN", "program": "our DFT code", "known_error": "In our tests on 74 crystals, none a known magnet or with a U, 83 quadrupole couplings lay typically 10% from the measured ones, but small ones can be far off, and in four salts with nearly degenerate d orbitals Fe's Mössbauer splittings were mostly 1.6 to 3 times too large."}, "notes": ["The gradients are for atoms at rest. Vzz is the tensor's principal value of largest size. A coupling is the size of eQVzz/h, for the isotope's tabulated quadrupole moment Q (Stone, IAEA, INDC(NDS)-0833, 2021). A site's number counts its element's sites in the structure's order.", "At Pd1, Pd2, Pd3 and Pd4, a coarser mesh of k-points may change the gradient by up to a quarter, or by 0.04 × 10²¹ V/m² where it is small.", "The gradients are those of the magnetic state, whose order, uneven filling of the orbitals or slight distortion can give a site a gradient or an asymmetry that the structure's symmetry forbids. Where it makes a site's atoms differ, the largest is given. An NQR line leaves out the hyperfine field of that order, which would split it.", "The remaining notes are on the crystal's structure and ground state.", "r²SCAN can give a metal moments that are too large, or that the real one lacks, and can choose the wrong order."], "caution": "Some of these results are doubtful; see the notes after them.", "structure": {"cell": {"a": 3.875, "c": 11.654}, "sites": [["V", "1a", 0, 0, 0], ["Pd", "1c", 0.5, 0.5, 0], ["Pd", "2e", 0, 0.5, 0.5], ["Pd", "2h", 0.5, 0.5, 0.3313], ["Pd", "4i", 0, 0.5, 0.1631], ["Ga", "2g", 0, 0, 0.338]], "relaxed_in": "r²SCAN", "starting_structure": "a calculated one, made by putting other elements into a structure from the Materials Project or the Crystallography Open Database and relaxing it with the learned potential PET-OMat"}, "values": {"sites": {"V": {"Vzz_1e21_V_per_m2": null}, "Pd1": {"Vzz_1e21_V_per_m2": -8.36, "asymmetry": 0.0, "isotope": "105Pd", "quadrupole_coupling_size_MHz": 133, "highest_NQR_line_MHz": 40.0}, "Pd2": {"Vzz_1e21_V_per_m2": -6.33, "asymmetry": 0.1, "isotope": "105Pd", "quadrupole_coupling_size_MHz": 101, "highest_NQR_line_MHz": 30.2}, "Pd3": {"Vzz_1e21_V_per_m2": -5.56, "asymmetry": 0.0, "isotope": "105Pd", "quadrupole_coupling_size_MHz": 88.8, "highest_NQR_line_MHz": 26.6}, "Pd4": {"Vzz_1e21_V_per_m2": -6.51, "asymmetry": 0.04, "isotope": "105Pd", "quadrupole_coupling_size_MHz": 104, "highest_NQR_line_MHz": 31.1}, "Ga": {"Vzz_1e21_V_per_m2": 0.35, "asymmetry": 0.0, "Vzz_axis": "along c", "isotope": "69Ga", "quadrupole_coupling_size_MHz": 1.45, "highest_NQR_line_MHz": 0.726}}}, "ground_state": {"method": "r²SCAN", "program": "our DFT code", "energy_above_hull_meV_per_atom": 18, "magnetic_order": "antiferromagnetic"}, "notes_on_the_results": {"notes": ["In 10²¹ V/m², Vzz comes out as −0.09 (asymmetry 0.00) at V. That isn't given as a value, since it changes much with the k-points.", "By Löwdin's projections, Ga's p orbital along the axis of Vzz holds 0.70 electrons, and the two across it 0.69 each on average. These counts move charge from anions to cations, so they compare only between sites with like neighbours, and to about 0.03 electron. In our tests an imbalance of under 0.2 electron followed the gradient poorly.", "The gradient at Pd1, Pd2, Pd3 and Pd4 is what is left of large parts that cancel. In our repeats of gradients over 0.3 × 10²¹ V/m² that passed our other checks, our DFT code's and VASP's sizes differed by over a quarter at 3 of 36 sites of Pd and 12 of 55 of Pt."]}, "run_times": {"this_property": ["Our DFT code, r²SCAN single point with electric field gradients, 2 runs (24 atoms, spin-polarised): 63 s (294 k-points) and 78 s (512 k-points) on 16 vCPUs (AMD EPYC).", "Our DFT code, r²SCAN single point (24 atoms, 294 k-points, spin-polarised): 73 s on 16 vCPUs (AMD EPYC).", "Together these used 57 vCPU-minutes."]}}